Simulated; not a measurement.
{"formula": "CuSc2Se4", "space_group": "Fd-3m", "property": "optical response and colour of a metal", "method": {"name": "r²SCAN", "program": "dft", "known_error": "In our tests on 21 metals, its reflectance near 633 nm missed the measured one by 4 percentage points in the median, but by 19 to 28 in copper, TiN and AuAl₂, and in an earlier test by 38 in VN."}, "notes": ["The spectrum is that of independent particles, without local fields or spin–orbit coupling. The free electrons' damping isn't calculated, but taken as 0.1 eV. The transitions between bands are smeared by 0.1 eV, and their lifetimes, which would smooth peaks and dips, are left out.", "A reflectance is a flat surface's at normal incidence, and the colour is that of its mirror reflection in daylight. They and ε are means over polarisations. The film is free-standing and has that mean ε, and the sunlight is AM1.5G. The sphere is far smaller than the wavelength, and a value for a range is a mean over photon energy.", "The lowest plasmon is taken as the first energy at which ε₁ rises through zero with an ε₂ under 2, or under 5 if that zero is sharp. The strongest peak of energy loss can lie far higher."], "values": {"unscreened_plasma_energy_of_free_electrons_eV": 2.65, "lowest_plasmon_eV": 1.35, "interband_onset_eV": null, "width_of_clear_window_above_plasmon_eV": 0.25, "reflectance_percent": {"450 nm": 36, "550 nm": 25, "633 nm": 18, "650 nm": 18}, "permittivity_at_633_nm": {"ε1": 5.9, "ε2": 1.6}, "interband_ε2": {"0.5 eV": 26, "0.75 eV": 14, "1 eV": 5.3, "1.25 eV": 1.2, "1.5 eV": 0.93, "2 eV": 1.5, "3 eV": 9.6, "5 eV": 9.5}, "colour_CIELAB": {"L*": 57, "a*": -4, "b*": -16, "C*": 17}, "sunlight_absorbed_by_an_opaque_piece_percent": 65, "daylight_through_a_10_nm_film_percent": 69, "absorption_of_a_small_sphere_in_water_um2_per_um3": {"400 to 700 nm": 8.8, "700 to 1350 nm": 16}, "mean_interband_ε2_from_800_to_2500_nm": 8.7}, "structure": {"origin_choice": 2, "cell": {"a": 10.884}, "sites": [["Cu", "8a", 0.125, 0.125, 0.125], ["Sc", "16d", 0.5, 0.5, 0.5], ["Se", "32e", 0.2526, 0.2526, 0.2526]], "relaxed_in": "r²SCAN", "starting_structure": "a calculated one from the Open Quantum Materials Database"}, "ground_state": {"method": "r²SCAN", "program": "dft", "energy_above_hull_meV_per_atom": 51, "magnetic_order": "none"}, "notes_on_the_results": {"notes": ["With the transitions between bands, the lowest plasmon lies at 1.35 eV, where the mean ε₁ rises through zero and ε₂, with the free electrons' part, is 1.1.", "Up to 8 eV, the mean ε₂ of the transitions between bands has local peaks of 12 at 2.9 eV and 9.7 at 5.0 eV. It is already over 1 at 0.3 eV, the lowest energy that is looked at, so no onset is given. But it falls under 1 higher up. Counting only energies below 5 eV, it stays there longest from 1.28 eV, and that stretch ends at 1.59 eV. It stays under 1 from the plasmon up to 1.59 eV, which is a clear window of 0.25 eV.", "Between 0.5 and 5 eV, a small sphere of it in water absorbs with its most prominent peak at 1.22 eV, where its cross-section for each volume is 64 μm² per μm³ and ε is −3.1 + 1.9i. The sphere's plasmon needs ε₁ near −3.5 and a small ε₂."]}, "run_times": {"this_property": ["r²SCAN single point with independent-particle optics (14 atoms, 6×6×6 k-mesh, 217 bands, k·p interpolation between the k-points): 73 s on 4 vCPUs (Intel Xeon)."]}}